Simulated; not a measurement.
{"formula": "NbVCAs", "space_group": "P6_3/mmc", "property": "random alloy", "of": {"alloy": "(Nb1-xVx)2CAs", "x": 0.5}, "method": {"name": "r²SCAN on a special quasirandom cell of 64 atoms, at 0 K and without the entropy of mixing", "program": "The DFT code, and icet 4.0 for the arrangement", "known_error": "We have no test on such alloys, and in our tests on eight alloys of two metals, the mixing energy missed the measured or fitted one by 17 meV per atom on average, and by 48 in Cu–Au."}, "notes": ["Neither end member was found to have moments, and the cell was calculated without spin.", "The distances are means over each shared site's 3 nearest atoms.", "The formation energy is relative to bcc Nb, bcc V, graphite and black As (not its usual form)."], "values": {"mixing_energy_meV_per_atom": 36.3, "interaction_parameter_eV_per_shared_site": 0.29, "formation_energy_eV_per_atom": -0.65, "density_g_per_cm3": 7.29, "volume_Å3_per_atom": 13.14, "volume_above_vegards_law_percent": 0.9, "mean_nearest_neighbour_distances_Å": {"Nb–C": 2.2, "V–C": 2.11}}, "structure": {"cell": {"a": 3.235, "c": 11.605}, "sites": [[{"Nb": 0.5, "V": 0.5}, "4f", "1/3", "2/3", 0.5927], ["C", "2a", 0, 0, 0], ["As", "2c", "1/3", "2/3", 0.25]], "relaxed_in": "r²SCAN", "starting_structure": "one between the relaxed Nb2CAs and V2CAs, both begun in the structure of Nb2CAs, which is a calculated one from the Materials Project"}, "ground_state": {"method": "r²SCAN", "program": "dft", "energy_above_hull_meV_per_atom": 57}, "notes_on_the_results": {"notes": ["Among measured and predicted phases the hull is of Nb3CAs2 (P6_3/mmc), V6C5 (P3_112), NbAs2 (C2/m) and VAs (Cmcm), and lies 21 meV per atom below the end members in this structure, from which the mixing energy is taken.", "The mixing energy takes the end members on the cell's own k-points, and would be 36.3 meV per atom with them on their usual meshes. In our tests on small cells of metals, the k-points left errors of up to 4 meV per atom in the mixing energy.", "The structure is the supercell's average, in Nb2CAs's symmetry, and the atoms lie up to 0.14 Å from its sites. A learned potential took the relaxation's first steps, and DFT finished it."]}, "run_times": {"this_property": ["r²SCAN single point, 5 runs (8 atoms): from 6 s (363 k-points, light settings) to 11 s (363 k-points, spin-polarised, light settings) on 4 vCPUs (AMD EPYC), summing to 44 s.", "r²SCAN relaxation (8 atoms, 484 k-points, 5 steps): 13 s on 4 vCPUs (AMD EPYC).", "r²SCAN single point with band energies (8 atoms, 576 k-points, bands at 184 k-points): 19 s on 4 vCPUs (AMD EPYC).", "The learned potential PET-OMat, first guess at the structure, which DFT may not use (8 atoms): 8 s on 4 vCPUs (Intel Xeon).", "r²SCAN single point, 12 runs (8 atoms): from 8 s (484 k-points, light settings) to 41 s (960 k-points) on 4 vCPUs (AMD EPYC), summing to 3.1 min.", "r²SCAN single point, 3 runs: from 10 s (16 atoms, 288 k-points, spin-polarised, light settings) to 3.3 min (64 atoms, 120 k-points) on 16 vCPUs (AMD EPYC), summing to 3.6 min.", "r²SCAN relaxation (8 atoms, 576 k-points, 6 steps): 13 s on 4 vCPUs (AMD EPYC).", "r²SCAN relaxation (64 atoms, 60 k-points, 4 steps): 2.8 min on 16 vCPUs (AMD EPYC).", "r²SCAN single point with band energies (8 atoms, 676 k-points, bands at 204 k-points): 12 s on 4 vCPUs (AMD EPYC).", "The learned potential PET-MAD, relaxations of the shaken end members, with the choice of their supercell (64 atoms): 21 s on 4 vCPUs (Intel Xeon).", "icet and the learned potential PET-MAD, search for a special quasirandom structure, and its relaxation to start DFT from (64 atoms): 27 s on 4 vCPUs (Intel Xeon).", "Together these used 2.1 vCPU-hours.", "Its runs, timed or not, include those on its pure end members."]}}